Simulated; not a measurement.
{"formula": "Ag2GaGeSe4", "space_group": "I-4", "property": "optical response and colour of a metal", "method": {"name": "r²SCAN+rVV10", "program": "dft", "known_error": "In our tests on 21 metals, its reflectance near 633 nm missed the measured one by 4 percentage points in the median, but by 19 to 28 in copper, TiN and AuAl₂, and in an earlier test by 38 in VN."}, "notes": ["The spectrum is that of independent particles, without local fields or spin–orbit coupling. The free electrons' damping isn't calculated, but taken as 0.1 eV. The transitions between bands are smeared by 0.1 eV, and their lifetimes, which would smooth peaks and dips, are left out.", "A reflectance is a flat surface's at normal incidence, and the colour is that of its mirror reflection in daylight. They and ε are means over polarisations. The film is free-standing and has that mean ε, and the sunlight is AM1.5G. The sphere is far smaller than the wavelength, and a value for a range is a mean over photon energy. The dip is the lowest clear local minimum from 390 to 750 nm, and its place is only rough.", "r²SCAN+rVV10 puts the filled d bands of Ag too high, so any transitions from them begin too low, in a true metal by some tenths of an eV.", "The lowest plasmon is taken as the first energy at which ε₁ rises through zero with an ε₂ under 2, or under 5 if that zero is sharp. The strongest peak of energy loss can lie far higher."], "structure": {"cell": {"a": 6.006, "c": 11.336}, "sites": [["Ag", "2a", 0, 0, 0], ["Ag", "2c", 0, 0.5, 0.25], ["Ga", "2b", 0, 0, 0.5], ["Ge", "2d", 0, 0.5, 0.75], ["Se", "8g", 0.2286, 0.2404, 0.6217]], "relaxed_in": "r²SCAN+rVV10", "starting_structure": "a calculated one from the Alexandria database"}, "values": {"unscreened_plasma_energy_of_free_electrons_eV": 1.84, "least_unscreened_plasma_energy_over_polarisations_eV": 1.32, "polarisation_of_plasmon_and_onset": "across c", "lowest_plasmon_eV": 0.65, "interband_onset_eV": 1.21, "width_of_clear_window_above_plasmon_eV": 0.56, "reflectance_percent": {"450 nm": 32, "550 nm": 30, "633 nm": 25, "650 nm": 24}, "permittivity_at_633_nm": {"ε1": 8.3, "ε2": 2.7}, "dip_in_reflectance": {"wavelength_nm": 720, "reflectance_percent": 21}, "interband_ε2": {"0.5 eV": 0.0, "0.75 eV": 0.0, "1 eV": 0.01, "1.25 eV": 1.9, "1.5 eV": 8.1, "2 eV": 2.7, "3 eV": 7.2, "5 eV": 7.7}, "colour_CIELAB": {"L*": 60, "a*": -1, "b*": -4, "C*": 4}, "sunlight_absorbed_by_an_opaque_piece_percent": 72, "daylight_through_a_10_nm_film_percent": 58, "width_of_hyperbolic_range_eV": 0.13, "absorption_of_a_small_sphere_in_water_um2_per_um3": {"400 to 700 nm": 7.8, "700 to 1350 nm": 3.6}, "mean_interband_ε2_from_800_to_2500_nm": 1.9}, "ground_state": {"method": "r²SCAN+rVV10", "program": "dft", "energy_above_hull_meV_per_atom": 104, "magnetic_order": "none"}, "notes_on_the_results": {"notes": ["The free electrons' plasma energy is 1.84 eV (2.1 across c and 1.3 along c). The plasmon is given for light polarised across c, where the crystal conducts best. With the transitions between bands, the lowest plasmon lies at 0.65 eV, where that polarisation's ε₁ rises through zero and ε₂, with the free electrons' part, is 1.5. By axis, the lowest plasmons are: 0.65 eV across c and none under 8 eV (a zero at 0.41 eV is too damped) along c.", "Up to 8 eV, the mean ε₂ of the transitions between bands has local peaks of 8.4 at 1.5 eV, 8.1 at 2.9 eV and 9.1 at 4.6 eV. For light polarised across c, the ε₂ of the transitions between bands first reaches 1 at 1.21 eV. It stays under 1 from the plasmon up to 1.21 eV, which is a clear window of 0.56 eV.", "At 633 nm, depending on the polarisation, it reflects 23% across c and 29% along c, a contrast of 6 points.", "Between 0.5 and 5 eV, a small sphere of it in water absorbs with its most prominent peak at 0.57 eV, where its cross-section for each volume is 18 μm² per μm³ and ε is −3.0 + 2.2i for the polarisation that absorbs most. By 5 eV that cross-section has risen further, to 39. The sphere's plasmon needs ε₁ near −3.5 and a small ε₂.", "From 0.46 eV to 0.59 eV the crystal is hyperbolic: ε₁ is negative for one polarisation and positive for another, and in both larger in size than ε₂. The loss matters least at 0.50 eV, where ε is −6.7 + 3.3i across c and 3.0 + 1.3i along c. Its lower end is set by the positive ε₁, and just beyond it ε is 1.4 + 1.8i along c. Its upper end is set by the negative ε₁, and just beyond it ε is −1.7 + 1.9i across c."]}, "run_times": {"this_property": ["r²SCAN+rVV10 single point with independent-particle optics (8 atoms, 300 k-points, 150-point k-mesh for the optics, 122 bands, k·p interpolation between the k-points): 60 s on 4 vCPUs (AMD EPYC)."]}}